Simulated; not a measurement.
{"formula": "CuIn3P2S2", "space_group": "P-4m2", "property": "band gap", "method": {"name": "HSE06, without phonons or spin–orbit coupling, but for the values that name the coupling", "program": "dft", "known_error": "In our tests on 80 compounds of Cu or Ag, HSE06 missed the measured gap by 0.35 eV on average, and was usually too narrow."}, "notes": ["The change that spin–orbit coupling makes to the gap is from HSE06 made self-consistent with it."], "values": {"band_gap_eV": 1.02, "gap_type": "direct", "valence_top_at": "Γ", "conduction_bottom_at": "Γ", "least_direct_gap_eV": 1.02, "band_gap_with_spin_orbit_eV": 1.02, "least_direct_gap_with_spin_orbit_eV": 1.02}, "structure": {"cell": {"a": 4.083, "c": 11.26}, "sites": [["Cu", "1a", 0, 0, 0], ["In", "1d", 0, 0, 0.5], ["In", "2f", 0.5, 0.5, 0.2326], ["P", "2g", 0, 0.5, 0.3659], ["S", "2g", 0, 0.5, 0.898]], "relaxed_in": "r²SCAN", "starting_structure": "a calculated one, made by putting other elements into a structure from the Materials Project or the Crystallography Open Database and relaxing it with the learned potential PET-OMat"}, "ground_state": {"method": "r²SCAN", "program": "dft", "energy_above_hull_meV_per_atom": 15, "band_gap_eV": 0.29, "magnetic_order": "none"}, "run_times": {"this_property": ["HSE06 single point with band energies (8 atoms, 147 k-points, bands at 1 k-point): 36 s on 16 vCPUs (AMD EPYC).", "r²SCAN+SOC single point with band energies (8 atoms, 72 k-points, with a search for the band edges): 1.9 min on 16 vCPUs (Intel Xeon).", "HSE06+SOC single point with band energies (8 atoms, 147 k-points, bands at 1 k-point): 3.0 min on 32 vCPUs (Intel Xeon).", "Together these used 2.3 vCPU-hours."]}}